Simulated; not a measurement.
{"formula": "BaSrGa", "space_group": "I4mm", "property": "one free layer's structure and bands, and the energy to peel it off the crystal", "method": {"name": "r²SCAN+rVV10", "program": "dft", "known_error": "In our tests its exfoliation energies lay within the wide scatter of measurements for three crystals and 35% under the one measurement for a fourth, and of gapless layers only graphene has been compared, whose work function it put 0.3 eV too low."}, "notes": ["The layer is polar, so its work functions are for its lower face and then its upper one, by the heights in its structure.", "The layer's values leave out spin–orbit coupling.", "The layer was relaxed with about 14 Å of vacuum between its images, keeping its symmetry, and wasn't tested for distortions or unstable vibrations. Its cell is converged to about 0.3% by its stress, with any steps made between relaxations in fixed cells.", "The space group and the ground state are the bulk crystal's, as are the sizes of the errors in the later notes, though their warnings about the method hold for the layer too."], "caution": "Some of these results are doubtful; see the notes after them.", "structure": {"free_layer": {"layer_group_in_its_standard_setting": "p4mm", "cell": {"a": 3.98, "b": 3.98, "gamma": 90.0}, "columns": ["element", "x", "y", "height_Å"], "atoms": [["Ba", 0.0, 0.0, -1.832], ["Sr", 0.0, 0.0, 1.832], ["Ga", 0.5, 0.5, 0.154]], "relaxed_in": "r²SCAN+rVV10"}, "bulk_crystal": {"cell": {"a": 4.018, "c": 14.702}, "sites": [["Ba", "2a", 0, 0, 0], ["Sr", "2a", 0, 0, 0.2519], ["Ga", "2a", 0, 0, 0.6368]], "relaxed_in": "r²SCAN+rVV10", "starting_structure": "a calculated one from the Alexandria database"}}, "values": {"exfoliation_energy_meV_per_Å2": 41.3, "exfoliation_energy_meV_per_atom": 222, "layer_band_gap_eV": 0.0, "layer_states_at_fermi_level_per_eV_per_atom": 0.5, "layer_work_function_eV": [2.5, 2.55], "layer_step_in_vacuum_level_eV": 0.05, "layer_magnetic_order": "none", "layer_thickness_between_outermost_nuclei_Å": 3.66, "layer_strain_when_freed_percent": -1.0, "layer_spacing_in_the_crystal_Å": 7.35, "shortest_contact_between_layers_Å": 4.62}, "ground_state": {"method": "r²SCAN+rVV10", "program": "dft", "energy_above_hull_meV_per_atom": 37, "magnetic_order": "ferromagnetic", "kind_of_order_is_decided_in_this_method": false}, "notes_on_the_results": {"notes": ["Those differ slightly, which adds to the error of any difference between the runs, and can by itself fail a check.", "The crystal's moments died in the free layer, and its values are without them. A run can lose moments even where they would lower its energy, so the layer may still be magnetic.", "The shortest contact between the crystal's layers is Ba–Sr, which may be partly a chemical bond, unlike those in the van der Waals crystals of our tests.", "The remaining notes are on the crystal's structure and ground state.", "The magnetic order is undecided, since no order with opposed spins was tried. DFT often gives a metal weak moments that the real one lacks, so this one's may not be real."]}, "run_times": {"this_property": ["r²SCAN+rVV10 single point (3 atoms, 1,764 k-points, spin-polarised): 2.7 min on 4 vCPUs (AMD EPYC).", "r²SCAN+rVV10 single point (3 atoms, 1,764 k-points, spin-polarised): 80 s on 16 vCPUs (AMD EPYC).", "r²SCAN+rVV10 single point, 3 runs (3 atoms, 196 k-points, cell with vacuum): from 20 s to 75 s (spin-polarised) on 4 vCPUs (AMD EPYC), summing to 2.7 min.", "r²SCAN+rVV10 relaxation in a fixed cell, 3 runs (3 atoms, 196 k-points, cell with vacuum, 3 steps): 45 to 49 s each on 4 vCPUs (AMD EPYC), summing to 2.3 min.", "r²SCAN+rVV10 single point with band energies (3 atoms, 196 k-points, bands at 111 k-points, cell with vacuum): 34 s on 4 vCPUs (AMD EPYC).", "Together these used 55 vCPU-minutes."]}}